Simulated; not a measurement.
{"formula": "Mn3P4", "space_group": "C2/m", "property": "magnetic moments under pressure", "method": {"name": "r²SCAN, from cells of slightly less and more volume with the shape and atoms relaxed, at 0 K", "program": "dft", "known_error": "In our tests of r²SCAN on three strongly magnetic metals, the net moment's fall with pressure was within 12% of the measured one in two of them, but three times too small in YFe₂, and in 29 crystals whose d ln m/d ln V was 1 or more, another meta-GGA found no magnetic order in half, and typically differed by a factor of two in the rest."}, "notes": ["r²SCAN can give V, Cr or Mn moments that are too large, or that the real metal lacks, and may then make it far too soft. In one test, on ten metals in which a third or more of the atoms were of those elements and had at least 1 μB, three bulk moduli were 24 to 43% below the measured ones, and the rest within 18%.", "The remaining notes are on the crystal's structure and ground state.", "r²SCAN can give a metal moments that are too large, or that the real one lacks, and can choose the wrong order."], "values": {"log_moment_slope_with_log_volume": 1.94, "hydrostatic_bulk_modulus_GPa": 86.9}, "structure": {"cell": {"a": 11.209, "b": 3.265, "c": 5.852, "beta": 117.17}, "sites": [["Mn", "2a", 0, 0, 0], ["Mn", "4i", 0.2603, 0, 0.3063], ["P", "4i", 0.0895, 0, 0.4485], ["P", "4i", 0.3558, 0, 0.0202]], "relaxed_in": "r²SCAN", "starting_structure": "a guess, made by putting other elements into another crystal's structure, and relaxing or resizing it with learned potentials"}, "ground_state": {"method": "r²SCAN", "program": "dft", "energy_above_hull_meV_per_atom": 68, "magnetic_order": "antiferromagnetic"}, "notes_on_the_results": {"notes": ["With 2% less and more volume (steps of 0.02 in ln V), and the shape and atoms relaxed, in the same magnetic order, the pressure changes by +1.82 and −1.66 GPa, which is a bulk modulus of 86.9 GPa. Each 1% of volume changes a by 0.21%, b by 0.55% and c by 0.28%, and the angles too.", "The integral of the spin density's size, which is 1.18 μB per atom, changes by −3.93% when squeezed and by +3.83% when stretched, so d ln m/d ln V is 1.94."]}, "run_times": {"this_property": ["r²SCAN relaxation in a fixed cell, 9 runs (14 atoms, 504 k-points, spin-polarised): from 19 s (2 steps) to 54 s (5 steps) on 16 vCPUs, summing to 4.6 min."]}}